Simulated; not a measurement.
{"formula": "Ba3SbO", "space_group": "Cmcm", "property": "electric field gradients and quadrupole couplings", "method": {"name": "r²SCAN+rVV10", "program": "dft", "known_error": "In our tests on 74 crystals, 83 quadrupole couplings of various elements lay typically 10% from the measured ones, and within 25% four times in five, though small ones can be far off."}, "notes": ["The gradients are for atoms at rest. Vzz is the tensor's principal value of largest size. A coupling is the size of eQVzz/h, for the isotope's tabulated quadrupole moment Q (Stone, IAEA, INDC(NDS)-0833, 2021). A site's number counts its element's sites in the structure's order.", "Spin–orbit coupling is left out, which can move the gradients at and beside Sb. In our tests it moved some heavy elements' by next to nothing, and Bi's in Bi₂Se₃ by over half."], "caution": "Some of these results are doubtful; see the notes after them.", "values": {"sites": {"Ba1": {"Vzz_1e21_V_per_m2": -17.8, "asymmetry": 0.67, "isotope": "137Ba", "quadrupole_coupling_size_MHz": 102, "highest_NQR_line_MHz": 54.4}, "Ba2": {"Vzz_1e21_V_per_m2": 17.1, "asymmetry": 0.91, "isotope": "137Ba", "quadrupole_coupling_size_MHz": 97.4, "highest_NQR_line_MHz": 55.1}, "Ba3": {"Vzz_1e21_V_per_m2": -12.9, "asymmetry": 0.01, "isotope": "137Ba", "quadrupole_coupling_size_MHz": 73.4, "highest_NQR_line_MHz": 36.7}, "Sb": {"Vzz_1e21_V_per_m2": -2.19, "asymmetry": 0.63, "Vzz_axis": "along c", "isotope": "121Sb", "quadrupole_coupling_size_MHz": 28.7, "highest_NQR_line_MHz": 8.08}, "O": {"Vzz_1e21_V_per_m2": -0.54, "asymmetry": 0.6, "isotope": "17O", "quadrupole_coupling_size_MHz": 0.336, "highest_NQR_line_MHz": 0.095}}}, "structure": {"cell": {"a": 5.256, "b": 27.023, "c": 5.255}, "sites": [["Ba", "4c", 0, 0.0815, 0.25], ["Ba", "4c", 0, 0.4158, 0.25], ["Ba", "4c", 0, 0.8039, 0.25], ["Sb", "4c", 0, 0.6706, 0.25], ["O", "4c", 0, 0.8989, 0.25]], "relaxed_in": "r²SCAN+rVV10", "starting_structure": "a calculated one from the Alexandria database"}, "ground_state": {"method": "r²SCAN+rVV10", "program": "dft", "energy_above_hull_meV_per_atom": 52, "magnetic_order": "none"}, "notes_on_the_results": {"notes": ["By Löwdin's projections, Sb's p orbital along the axis of Vzz holds 1.34 electrons, and the two across it 1.32 each on average. These counts move charge from anions to cations, so they compare only between sites with like neighbours, and to about 0.03 electron. In our tests an imbalance of under 0.2 electron followed the gradient poorly.", "At Ba1, Ba2, Ba3 and O, a coarser mesh of k-points may change the gradient by up to a quarter, or by 0.04 × 10²¹ V/m² where it is small.", "Where the asymmetry is near 1, Vzz's sign and axis say little.", "The remaining notes are on the crystal's structure and ground state.", "The crystal's relaxation began in space group C2/m with 10 atoms in the primitive cell, and ended within 0.03 Å of the higher symmetry of space group Cmcm."]}, "run_times": {"this_property": ["r²SCAN+rVV10 single point with electric field gradients, 2 runs (10 atoms): 17 s (540 k-points) and 28 s (1,008 k-points) on 16 vCPUs (AMD EPYC).", "r²SCAN+rVV10 single point (10 atoms, 240 k-points): 19 s on 16 vCPUs (AMD EPYC).", "Together these used 17 vCPU-minutes."]}}